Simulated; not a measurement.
{"formula": "TbCr4Al8", "space_group": "I4/mmm", "property": "magnetic moments under pressure", "method": {"name": "r²SCAN, from cells of slightly less and more volume with the shape and atoms relaxed, at 0 K", "program": "our DFT code", "known_error": "In our tests of r²SCAN on three strongly magnetic metals, the net moment's fall with pressure was within 12% of the measured one in two of them, but three times too small in YFe₂, and in 29 crystals whose d ln m/d ln V was 1 or more, another meta-GGA found no magnetic order in half, and typically differed by a factor of two in the rest; none of those tests used our PAW files with 4f in the core."}, "notes": ["The remaining notes are on the crystal's structure and ground state.", "Tb is calculated as trivalent, with its 4f electrons held in the core, so their moment and levels are left out. Its PAW file is pslibrary's, regenerated with an added f projector that was set by agreement with VASP.", "r²SCAN can give a metal moments that are too large, or that the real one lacks, and can choose the wrong order."], "values": {"log_moment_slope_with_log_volume": 0.99, "hydrostatic_bulk_modulus_GPa": 97.2}, "structure": {"cell": {"a": 9.017, "c": 5.19}, "sites": [["Tb", "2a", 0, 0, 0], ["Cr", "8f", 0.25, 0.25, 0.25], ["Al", "8i", 0.3488, 0, 0], ["Al", "8j", 0.2745, 0.5, 0]], "relaxed_in": "r²SCAN", "starting_structure": "a calculated one from the Materials Project"}, "ground_state": {"method": "r²SCAN", "program": "our DFT code", "energy_above_hull_meV_per_atom": 0, "magnetic_order_without_4f_moments": "antiferromagnetic"}, "notes_on_the_results": {"notes": ["With 2% less and more volume (steps of 0.02 in ln V), and the shape and atoms relaxed, in the same magnetic order, the pressure changes by +2.02 and −1.86 GPa, which is a bulk modulus of 97.2 GPa. Each 1% of volume changes a by 0.31% and c by 0.38%.", "The integral of the spin density's size, which is 1.15 μB per atom, changes by −2.02% when squeezed and by +1.92% when stretched, so d ln m/d ln V is 0.99."]}, "run_times": {"this_property": ["Our DFT code, r²SCAN relaxation in a fixed cell, 5 runs (26 atoms, 250 k-points, spin-polarised): from 37 s (1 step) to 68 s (3 steps) on 16 vCPUs (AMD EPYC), summing to 4.6 min."]}}